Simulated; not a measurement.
{"formula": "La3Rh2In3", "space_group": "C2/m", "property": "orbital make-up of the electronic states", "method": {"name": "r²SCAN, with Löwdin's projections of the states", "program": "our DFT code", "known_error": "In our tests on 61 crystals, our DFT code and VASP agreed within 0.05 eV on a centre and 1 point on a share nine times in ten, but another choice of orbitals often changes a share by 10 to 60% of itself, and typically moves a centre by 0.1 eV, or by 0.3 for an early metal's d and 0.7 for a metal's p."}, "notes": ["Our DFT code projects the states on free atoms' orbitals, made orthogonal by Löwdin's method, and our own script averages over energy, so counts and shares are approximate.", "A shell's centre is the mean energy of the middle 80% of its filled states, over all its element's atoms, and its marks are the means around their 10% and 90% points. Its count includes its share of the bonds, so a formally empty shell has one too.", "Energies are from the Fermi level, and states are counted down to −12 eV, or −17 for La 5d, In 5s and In 5p. A shell may have gaps between its marks, so its centre is a mean and needn't be a level. Weight in a distant band can pull a mark far out, and the centre too.", "Densities of states are of both spins, and are converged to about 5%, except beside narrow peaks and in dips. Those at the Fermi level are averaged over about 0.1 eV, so beside a steep edge they take in its tail.", "The rest of the states lies in shells that aren't named, such as most elements' outer s, or in no orbital, as between the atoms. Most metals' empty p shells aren't projected on, so their neighbours' counts and shares take in part of that weight.", "The d shell of La is wide enough to take in part of the neighbours' states, so its weight in the filled states and at the Fermi level can be too high.", "The f shell of La is empty in the free atom, so its count is mixed in from other states, and its weight in the filled states and at the Fermi level depends much on the projection.", "These states are calculated without spin–orbit coupling, which would split In 5p."], "structure": {"cell": {"a": 16.861, "b": 4.851, "c": 5.175, "beta": 99.12}, "sites": [["La", "2a", 0, 0, 0], ["La", "4i", 0.1671, 0, 0.577], ["Rh", "4i", 0.2105, 0, 0.1069], ["In", "2d", 0, 0.5, 0.5], ["In", "4i", 0.3626, 0, 0.9492]], "relaxed_in": "r²SCAN", "starting_structure": "a calculated one from the Open Quantum Materials Database"}, "values": {"filled_shells": {"La 5d": {"electrons_per_atom": 2.1, "centre_eV": -2.26, "lower_mark_eV": -5.2, "upper_mark_eV": -0.5}, "La 4f": {"electrons_per_atom": 0.2, "centre_eV": -1.8, "lower_mark_eV": -3.5, "upper_mark_eV": -0.3}, "Rh 4d": {"electrons_per_atom": 8.3, "centre_eV": -2.68, "lower_mark_eV": -3.7, "upper_mark_eV": -1.4}, "In 5s": {"electrons_per_atom": 1.2, "centre_eV": -5.65, "lower_mark_eV": -6.8, "upper_mark_eV": -2.6}, "In 5p": {"electrons_per_atom": 2.0, "centre_eV": -1.97, "lower_mark_eV": -4.6, "upper_mark_eV": -0.5}}, "states_at_the_fermi_level_per_eV_per_atom": 0.49, "mean_states_per_eV_per_atom_in_ranges_from_the_fermi_level": {"−1.5 to 0 eV": 0.66, "−0.3 to 0 eV": 0.41, "0 to 0.3 eV": 0.59, "0 to 1.5 eV": 0.72}, "shares_at_the_fermi_level_percent": {"La 5d": 39, "In 5p": 30, "Rh 4d": 13, "La 4f": 6, "In 5s": 2, "the rest": 9}, "states_at_the_fermi_level_per_eV_per_atom_of_its_element": {"La 5d": 0.51, "La 4f": 0.079, "Rh 4d": 0.26, "In 5s": 0.029, "In 5p": 0.4}}, "ground_state": {"method": "r²SCAN", "program": "our DFT code", "energy_above_hull_meV_per_atom": 0, "magnetic_order": "none"}, "notes_on_the_results": {"notes": ["Within 1.5 eV of the Fermi level the density of states, per eV and atom and averaged over about 0.1 eV, is highest (1.01) at +0.85 eV. Within 1.5 eV of the Fermi level it is lowest (0.38) at −0.20 eV."]}, "run_times": {"this_property": ["Our DFT code, r²SCAN single point with density of states (8 atoms, 448 k-points, 2,548-point k-mesh for the density of states): 50 s on 16 vCPUs (AMD EPYC)."]}}